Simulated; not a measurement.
{"formula": "Sc2FeRu3", "space_group": "R-3m", "property": "magnetocrystalline anisotropy and orbital moments", "method": {"name": "r²SCAN with spin–orbit coupling, in the projected form, by second variation, summed by tetrahedra", "program": "dft", "known_error": "On 20 ferromagnetic metals in our tests, given their measured structures and orders, it had the measured easy direction for 16 and the anisotropy constant within a factor of two for 10, but another order can reverse its sign. r²SCAN has no unique form for spins that can tilt. On 60 random magnets with small cells, in the DFT code but with smearing, older PAW data and coarser k-meshes, the spin–orbit part in its multicollinear form, which we trust less, differed from the projected form's by a median of 21%, and had the other sign for 6. In the projected form, second variation came within 10% of self-consistent runs for 56 of the 58 of those that had both."}, "notes": ["The anisotropy is for 0 K, and includes the dipolar energy. We haven't tested the orbital moments against measurements.", "The remaining notes are on the crystal's structure and ground state.", "r²SCAN puts the magnetic metals Cr, Fe and Co too low in energy beside many of their compounds, so one that has been made can seem unstable, most of all where that element is among its competing phases.", "r²SCAN can give a metal moments that are too large, or that the real one lacks, and can choose the wrong order."], "structure": {"cell": {"a": 5.208, "c": 12.104}, "sites": [["Sc", "6c", 0, 0, 0.3749], ["Fe", "3a", 0, 0, 0], ["Ru", "9d", 0.5, 0, 0.5]], "relaxed_in": "r²SCAN", "starting_structure": "a calculated one from the Alexandria database"}, "values": {"anisotropy_constant_MJ_per_m3": -1.2, "anisotropy_energy_meV_per_magnetic_atom": -0.71, "easy_plane_at_right_angles_to": "c", "direction_is_clear_of_the_k_point_error": true, "field_that_turns_it_out_of_the_plane_T": 11, "spin_magnetisation_T": 0.27, "orbital_moments_μB": {"spins along c": {"Sc": -0.007, "Fe": 0.051, "Ru": 0.011}, "spins along a": {"Sc": -0.003, "Fe": 0.062, "Ru": 0.009}}}, "ground_state": {"method": "r²SCAN", "program": "dft", "energy_above_hull_meV_per_atom": 24, "magnetic_order": "ferromagnetic"}, "notes_on_the_results": {"notes": ["Spin–orbit coupling is added to the collinear state by second variation. In r²SCAN the spin moments within atomic spheres are Sc −0.18, Fe 2.70, Ru 0.07 μB.", "The spins lie in the plane at right angles to c. Along c they cost 0.71 meV per magnetic atom more, so K = −1.20 MJ/m³, to within about 0.06 from the k-points and how they are summed.", "In meV per magnetic atom, the energy along a less that along c is made of −0.70 from spin–orbit coupling in second variation with smearing, −0.02 from removing the smearing and +0.01 from the dipolar fields between the atoms (without a sample's shape). Half the change in each element's spin–orbit energy is Sc +0.01, Fe −0.13, Ru −0.54. That splits what two elements cause together equally between them, and would add up to the first part if second order were exact.", "Orbital moments are means over a site's atoms, projected on orthogonalised (Löwdin) atomic orbitals, in second variation, and positive where parallel to the atom's spin.", "As a magnet it has no easy axis, and so no magnetic hardness.", "The dipolar part is summed over the spin density of the run without spin–orbit coupling. It leaves out each atom's field on itself, taking an atom to be all the points that lie nearest to it.", "In its projected form, r²SCAN sees the spin density only along the direction that is being tested, so a tilt of the spins away from that direction has no exchange field.", "The finest k-mesh has 3,456 points. The directions' energies are summed on it by tetrahedra, which have no smearing but converge more slowly with the k-mesh. The density, the spin and orbital moments and the elements' shares have a Gaussian smearing of 0.1 eV. The PAW data and the cutoff, of 561 eV, are the defaults of the DFT code."]}, "run_times": {"this_property": ["r²SCAN single point (6 atoms, 432 k-points, spin-polarised): 20 s on 4 vCPUs (Intel Xeon).", "NumPy and SciPy, dipolar sum over the spin density: 4 s on 4 vCPUs (Intel Xeon).", "r²SCAN single point with force-theorem magnetic anisotropy, continued from the converged state (6 atoms, 432 k-points, 3,456-point k-mesh for the non-self-consistent bands, spin-polarised): 2.4 min on 4 vCPUs (Intel Xeon).", "Together these used 11 vCPU-minutes."]}}